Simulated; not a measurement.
{"step": "CoCp(CO)2* → CoCp(CO)* + CO*", "abbreviations": {"Cp": "cyclopentadienyl, C5H5"}, "face": "Co(0001)", "about": "Part of a network of reactions for the thermal atomic layer deposition of Co on itself. The slab was cut from the crystal at rev-vdW-DF2's lattice (a = 2.478, c = 4.003 Å), and is 6.0 Å thick, with its lowest 50% of atoms held. It's a magnet in rev-vdW-DF2, with up to 1.7 μB on an atom, and the learned potentials that proposed its structures take no spin. In rev-vdW-DF2's tests of this slab with Cl, CO and an adatom, a finer k-mesh than the energies' moved an energy of adsorption by up to 0.02 eV (1.2%), a wider cell (where the site was the same) by 0.01 eV (0.7%), and more held layers by 0.02 eV (0.9%), where the percentages are of those energies' mean size. r²SCAN+rVV10 makes the clean slab a stronger magnet than rev-vdW-DF2 does (1.80 μB an atom against 1.67), and can stand apart on it: counted from CH₄ and H₂, it puts a C atom 0.67 eV higher, against at most 0.13 on the pure metals without spin.", "method": "Plane-wave PAW DFT in our DFT code. rev-vdW-DF2 made the structures and vibrations, from starts that learned potentials proposed, and r²SCAN+rVV10, optB88-vdW and RPBE are single points on those structures. optB88-vdW is close kin to rev-vdW-DF2, so their agreement shows little, and RPBE has no dispersion, so it binds large fragments too weakly. A star marks what is adsorbed. Each fragment is alone in its cell on a clean face, where a film that grows is crowded and rough. Energies are electronic, with no zero-point energy unless they say so. The slab is Co100, with its lowest 50 atoms held, in a cell of 1.33 nm² by 22.5 Å, with a dipole correction. Its k-mesh is 2×2 shifted for structures and 2×2 shifted for energies, which are extrapolated from a Gaussian smearing of 0.2 eV. Each energy had a search for lower electronic states. rev-vdW-DF2's also tested for a magnet, and the other methods have spin only where it found one. Wavenumbers are with the slab held still, so by the reduced mass the stretch of a bond to one of its atoms is too low, by up to about half where that atom is much the lighter. Reactants and products are each at their lowest found, and apart, from runs that aren't among those timed here. For a metal complex that any cycle doses, a whole silane, H2, O2, O3 and N2O, that is only among the forms in which it lands from the gas. Free molecules and solids were relaxed in rev-vdW-DF2 too, in cells and meshes of their own, and each method has one cutoff for them and the slab. Atoms count as bonded within 1.22 times the sum of their covalent radii plus 0.1 Å, and hollows of different stacking aren't told apart.", "search": "The learned potential PET-MAD began 18 scans and 40 guesses with the bonds half made, and refined the lowest, which it also tried at 24 other places. Another learned potential climbed from 32 copies of the lowest tops. DFT tried 3 of the lowest paths, and a lower one may exist. Moves between sites and conformers are taken to be faster than the step. One calculator jumped between all these structures, which is the likely cause of any warning on its trajectory's energy.", "known_errors": ["Against 15 barriers of small molecules on Ru, Rh, Ir and NiAl, derived from measurements (three are those of functionals that match molecular beams, one of them RPBE), the mean absolute error was 0.41 eV (46% of the mean size) in rev-vdW-DF2, 0.50 (55%) in r²SCAN+rVV10, 0.35 (39%) in optB88-vdW and 0.16 (18%) in RPBE. On average rev-vdW-DF2 put the 7 from the gas 0.56 eV (77%) too low, the 5 splittings on the surface 0.29 eV (31%) too low and the 3 recombinations 0.28 eV (22%) too high. In rev-vdW-DF2, 29 differences between them of over 0.2 eV (0.87 on average) were 58% off, and 86% had the right sign. So rev-vdW-DF2 missed our pass mark (0.2 eV and 25%, with differences under 50% off and 85% right in sign). RPBE met it. Trends between faces are barely tested. No measured case had a halogen, a precursor or a large ligand, or was on Mo or a silicide.", "In all 26 whole reactions that were checked against tabulated enthalpies (of metal halides, carbonyls and RuO₄), all four methods put the way from the gaseous precursor to the film too far uphill, by a mean 1.6 to 1.9 eV a molecule (47% to 57% of the mean size). Their spread doesn't show this error, and how it's shared among the steps is unknown.", "A random 162 steps were searched again on PET-MAD alone, about three times as hard and from another seed. In rev-vdW-DF2 its top was over 0.1 eV lower (about 14% of a typical barrier) in 24, and that much higher in 11. Only 10 of the lower ones were converged saddles that lead to the products, and those were at most 0.5 eV lower.", "As a test of the program alone, VASP made r²SCAN+rVV10 single points on the same structures for 1099 steps of smaller fragments without spin. Its barriers differed from our DFT code's by a mean 0.004 eV (0.6% of their mean size), and by at most 0.03."], "outcome": "The top is a saddle that was converged on DFT's forces, with a negative curvature along its mode. DFT relaxations from its two sides gave the structures before and after it. Those could stop at 0.05 eV/Å, so either may be a shelf and no true minimum.", "top_above_the_reactants_eV": {"rev-vdW-DF2": 0.16, "r²SCAN+rVV10": 0.21, "optB88-vdW": 0.13, "RPBE": 0.12, "range": "0.09 eV, 58% of their mean size (0.08 eV without RPBE)"}, "top_above_the_free_molecule_eV": {"rev-vdW-DF2": -2.42, "r²SCAN+rVV10": -2.49, "optB88-vdW": -2.32, "RPBE": -0.35, "range": "2.14 eV, 113% of their mean size (0.17 eV without RPBE)", "signs": "agree"}, "reaction_energy_eV": {"rev-vdW-DF2": -0.28, "r²SCAN+rVV10": -0.15, "optB88-vdW": -0.33, "RPBE": -0.56, "range": "0.41 eV, 124% of their mean size (0.18 eV without RPBE)", "signs": "agree"}, "rates": {"about": "By transition-state theory, at kT/h over the highest in free energy of the top and the two sides, with no tunnelling, diffusion or count of equivalent paths. Where two fragments meet, a constant is per site, and is to be multiplied by both coverages. The adsorbate's atoms vibrate harmonically on a rigid slab, with imaginary modes and those under 50 cm⁻¹ raised to that, which understates the entropy of what is loosely bound.", "°C": [200, 300, 400], "forward": {"rev-vdW-DF2_zero_point_change_to_the_top_eV": -0.03, "rev-vdW-DF2_prefactor_over_the_top_at_300_°C_per_s": "7.1e+12", "log10_rate_constant_per_s": {"rev-vdW-DF2": [11.4, 11.7, 11.9], "r²SCAN+rVV10": [10.9, 11.2, 11.5], "optB88-vdW": [11.7, 12.0, 12.1], "RPBE": [11.9, 12.1, 12.2], "range": [1.0, 0.9, 0.7], "range_without_RPBE": [0.8, 0.8, 0.6]}}, "backward": {"rev-vdW-DF2_zero_point_change_to_the_top_eV": 0.01, "rev-vdW-DF2_prefactor_over_the_top_at_300_°C_per_s": "6.0e+11", "log10_rate_constant_per_s": {"rev-vdW-DF2": [7.0, 7.8, 8.4], "r²SCAN+rVV10": [7.9, 8.6, 9.0], "optB88-vdW": [6.9, 7.7, 8.3], "RPBE": [4.6, 5.8, 6.7], "range": [3.3, 2.8, 2.3], "range_without_RPBE": [1.0, 0.9, 0.7]}}, "from_the_gas": {"about": "Of an ideal gas that is trapped at every collision, and then either leaves or takes this step, on 15 sites a nm².", "collisions_per_site_and_s_at_10_Pa": [6000.0, 5500.0, 5000.0], "log10_chance_per_collision": {"rev-vdW-DF2": [0.0, 0.0, 0.0], "r²SCAN+rVV10": [0.0, 0.0, 0.0], "optB88-vdW": [0.0, 0.0, 0.0], "RPBE": [-2.3, -2.9, -3.2], "range": [2.3, 2.9, 3.2], "range_without_RPBE": [0.0, 0.0, 0.0]}}}, "in_rev-vdW-DF2": {"apart": {"CoCp(CO)2*": "Co to 3 Co; C to 3 Co (×2); O to 1 Co (×2)", "CoCp(CO)*": "Co to 3 Co; C to 3 Co; O to 1 Co", "CO*": "C to 3 Co"}, "along_the_path": {"before": {"eV_against_the_top_on_the_structures_mesh": -0.04, "parting_Co1–C14_Å": 1.96, "bonded": "Co to 3 Co; C to 3 Co (×2); O to 1 Co (×2)"}, "top": {"eV_against_the_top_on_the_structures_mesh": 0.0, "parting_Co1–C14_Å": 2.24, "bonded": "Co to 3 Co; C to 3 Co (×2); O to 1 Co"}, "after": {"eV_against_the_top_on_the_structures_mesh": -0.42, "parting_Co1–C14_Å": 3.31, "bonded": "Co to 3 Co; C to 3 Co; O to 1 Co; C to 2 Co"}}, "at_the_top": {"bonds_to_the_slab_Å": {"Co1–Co(s)": [2.37, 2.44, 2.62], "C12–Co(s)": [1.95, 2.05, 2.12], "O13–Co(s)": [2.14], "C14–Co(s)": [1.89, 1.96, 2.11]}, "own_bonds_Å": {"Co1–C2": 2.09, "Co1–C4": 2.07, "C2–C4": 1.42, "Co1–C6": 2.1, "C4–C6": 1.44, "Co1–C8": 2.13, "C6–C8": 1.43, "Co1–C10": 2.11, "C2–C10": 1.43, "C8–C10": 1.43, "Co1–C12": 1.87, "C12–O13": 1.24, "Co1–C14": 2.24, "C14–O15": 1.22}, "bader_charge_e": -0.87, "bader_charges_e": {"Co1": 0.52, "C2": -0.08, "C4": -0.08, "C6": -0.1, "C8": -0.1, "C10": -0.09, "C12": 0.38, "O13": -1.07, "C14": 0.45, "O15": -1.07}, "work_function_eV": {"clean": 5.22, "with_it": 4.7}, "d_band_centre_of_the_bonded_atoms_when_clean_eV": -1.39, "moment_of_the_cell_μB": {"clean": 165.6, "with_it": 163.47}, "largest_move_of_a_slab_atom_Å": 0.13, "wavenumbers_cm-1": "87i 58 71 85 120 143 155 163 189 202 240 275 322 332 349 369 410 421 502 563 566 804 807 810 820 846 899 909 993 999 1040 1044 1111 1244 1331 1336 1401 1412 1463 1565 3121 3130 3143 3148 3159", "structure_Å": "Co1 0.00 0.00 2.01; C2 -0.33 -0.26 4.05; H3 -1.32 -0.44 4.47; C4 0.27 1.01 3.80; H5 -0.19 1.98 3.99; C6 1.55 0.79 3.19; H7 2.25 1.56 2.88; C8 1.74 -0.62 3.08; H9 2.62 -1.11 2.67; C10 0.58 -1.27 3.59; H11 0.41 -2.34 3.61; C12 -1.37 1.17 1.51; O13 -2.28 1.74 2.13; C14 -1.38 -1.67 1.43; O15 -2.04 -2.18 2.32; Co(s) -1.50 -0.32 0.11; Co(s) 1.12 -0.35 -0.05; Co(s) -0.18 1.79 0.10; Co(s) -2.73 1.85 0.04; Co(s) -2.72 -2.50 0.02; Co(s) -0.18 -2.45 0.10"}}, "notes": ["Whatever has over nine atoms other than H is in a wider cell than the rest. Each energy is taken against its own cell's clean slab."], "doubts": ["Some of these results are doubtful; see the notes after them."], "notes_on_the_results": {"doubts": ["CoCp(CO)2* changes the cell's moment by -2.1 μB in rev-vdW-DF2, but by +0.0 in r²SCAN+rVV10, so their magnetic states may differ.", "The top changes the cell's moment by -2.1 μB in rev-vdW-DF2, but by +0.4 in r²SCAN+rVV10, so their magnetic states may differ."]}, "run_times": ["a search for a fragment's poses with the learned potential PET-MAD (115 atoms): 2,870 s on 16 vCPUs (Intel Xeon).", "a search for a step's saddles with the learned potential PET-MAD (115 atoms): 1,804 s on 16 vCPUs (AMD EPYC).", "rev-vdW-DF2 search for a saddle and its ends in our DFT code, with the learned potential PET-MAD choosing the steps, 2 runs (115 atoms): 1,312 to 28,741 s each on 16 vCPUs (AMD EPYC, Intel Xeon).", "rev-vdW-DF2 relaxation of a slab in our DFT code (100 atoms): 225 s on 16 vCPUs (AMD EPYC).", "rev-vdW-DF2 single point on a slab in our DFT code, with a search for lower electronic states, 3 runs (100 to 115 atoms): 259 to 574 s each on 16 vCPUs (AMD EPYC, Intel Xeon).", "r²SCAN+rVV10 single point on a slab in our DFT code, with a search for lower electronic states, 2 runs (100 to 115 atoms): 455 to 649 s each on 16 vCPUs (AMD EPYC).", "optB88-vdW single point on a slab in our DFT code, with a search for lower electronic states, 2 runs (100 to 115 atoms): 285 to 617 s each on 16 vCPUs (AMD EPYC, Intel Xeon).", "RPBE single point on a slab in our DFT code, with a search for lower electronic states, 2 runs (100 to 115 atoms): 281 to 442 s each on 16 vCPUs (AMD EPYC, Intel Xeon).", "searches for saddles and their ends with a learned potential, and not DFT (115 atoms): 36 s on one shared H100.", "rev-vdW-DF2 force constants of an adsorbate by finite differences in our DFT code, 3 runs (115 atoms): 1,813 to 7,395 s each on 16 vCPUs (AMD EPYC, Intel Xeon)."]}